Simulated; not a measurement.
{"formula": "Y2RhCuAl4", "space_group": "Amm2", "property": "orbital make-up of the electronic states", "method": {"name": "r²SCAN, with Löwdin's projections of the states", "program": "our DFT code", "known_error": "In our tests on 61 crystals, our DFT code and VASP agreed within 0.05 eV on a centre and 1 point on a share nine times in ten, but another choice of orbitals often changes a share by 10 to 60% of itself, and typically moves a centre by 0.1 eV, or by 0.3 for an early metal's d and 0.7 for a metal's p."}, "notes": ["Our DFT code projects the states on free atoms' orbitals, made orthogonal by Löwdin's method, and our own script averages over energy, so counts and shares are approximate.", "A shell's centre is the mean energy of the middle 80% of its filled states, over all its element's atoms, and its marks are the means around their 10% and 90% points. Its count includes its share of the bonds, so a formally empty shell has one too.", "Energies are from the Fermi level, and states are counted down to −12 eV, or −17 for Y 4d and Al 3p. A shell may have gaps between its marks, so its centre is a mean and needn't be a level. Weight in a distant band can pull a mark far out, and the centre too.", "Densities of states are of both spins, and are converged to about 5%, except beside narrow peaks and in dips. Those at the Fermi level are averaged over about 0.1 eV, so beside a steep edge they take in its tail.", "The rest of the states lies in shells that aren't named, such as most elements' outer s, or in no orbital, as between the atoms. Most metals' empty p shells aren't projected on, so their neighbours' counts and shares take in part of that weight.", "The d shell of Y is wide enough to take in part of the neighbours' states, so its weight in the filled states and at the Fermi level can be too high."], "structure": {"cell": {"a": 6.93, "b": 4.139, "c": 10.322}, "sites": [["Y", "2a", 0, 0, 0], ["Y", "2b", 0.5, 0, 0.1292], ["Rh", "2a", 0, 0, 0.2768], ["Cu", "2b", 0.5, 0, 0.8497], ["Al", "4c", 0.196, 0, 0.7186], ["Al", "4c", 0.3071, 0, 0.4116]], "relaxed_in": "r²SCAN", "starting_structure": "a calculated one from the Open Quantum Materials Database"}, "values": {"filled_shells": {"Y 4d": {"electrons_per_atom": 2.1, "centre_eV": -2.24, "lower_mark_eV": -5.8, "upper_mark_eV": -0.3}, "Rh 4d": {"electrons_per_atom": 8.5, "centre_eV": -2.92, "lower_mark_eV": -4.5, "upper_mark_eV": -1.4}, "Cu 3d": {"electrons_per_atom": 9.7, "centre_eV": -3.8, "lower_mark_eV": -4.5, "upper_mark_eV": -3.0}, "Al 3p": {"electrons_per_atom": 2.3, "centre_eV": -2.85, "lower_mark_eV": -6.4, "upper_mark_eV": -0.6}}, "states_at_the_fermi_level_per_eV_per_atom": 0.4, "mean_states_per_eV_per_atom_in_ranges_from_the_fermi_level": {"−1.5 to 0 eV": 0.55, "−0.3 to 0 eV": 0.49, "0 to 0.3 eV": 0.34, "0 to 1.5 eV": 0.44}, "shares_at_the_fermi_level_percent": {"Y 4d": 41, "Al 3p": 38, "Rh 4d": 8, "Cu 3d": 2, "the rest": 11}, "states_at_the_fermi_level_per_eV_per_atom_of_its_element": {"Y 4d": 0.64, "Rh 4d": 0.26, "Cu 3d": 0.066, "Al 3p": 0.3}}, "ground_state": {"method": "r²SCAN", "program": "our DFT code", "energy_above_hull_meV_per_atom": 4, "magnetic_order": "none"}, "notes_on_the_results": {"notes": ["Within 1.5 eV of the Fermi level the density of states, per eV and atom and averaged over about 0.1 eV, is highest (0.91) at +1.35 eV. Within 1.5 eV of the Fermi level it is lowest (0.27) at +0.35 eV."]}, "run_times": {"this_property": ["Our DFT code, r²SCAN single point with density of states (8 atoms, 405 k-points, 2,890-point k-mesh for the density of states): 33 s on 16 vCPUs (AMD EPYC)."]}}